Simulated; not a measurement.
{"formula": "RbLa2CuS4", "space_group": "Cmcm", "property": "relaxed structure and formation energy", "method": {"name": "r²SCAN+rVV10", "program": "dft"}, "notes": ["A learned potential took the relaxation's first steps, and DFT finished it. No distortion of lower symmetry was looked for, except any that an order of spins or orbitals brings, so the crystal may be unstable against one.", "The hull is built from a list of measured and predicted phases of these elements, in the same method. Most of those were relaxed by a learned potential and then loosely by DFT, which in a few left the potential's cell as it was.", "In our tests the cohesive energies of 22 transition metals missed by 0.4 eV per atom on average, and a compound carries its elements' errors in proportion.", "A label such as S1 counts that element's sites, in the structure's order.", "The formation energy is relative to bcc Rb, double hcp La, fcc Cu and orthorhombic S₈.", "Our list of phases has no other structure of this formula, so none was compared.", "r²SCAN+rVV10 puts Cu's and Ag's filled d levels too high, so such a compound's gap is typically 0.6 to 1.1 eV too narrow, and can close."], "structure": {"cell": {"a": 4.146, "b": 14.274, "c": 14.105}, "sites": [["Rb", "4c", 0, 0.1042, 0.25], ["La", "8f", 0, 0.3654, 0.0604], ["Cu", "4c", 0, 0.8337, 0.25], ["S", "4a", 0, 0, 0], ["S", "4c", 0, 0.4225, 0.25], ["S", "8f", 0, 0.2607, 0.6154]], "relaxed_in": "r²SCAN+rVV10", "before_relaxation": {"source": "a calculated one, made by putting other elements into a structure from the Materials Project or the Crystallography Open Database and relaxing it with the learned potential PET-OMat", "space_group": "Cmcm", "cell": {"a": 4.165, "b": 14.46, "c": 14.213}, "sites": [["Rb", "4c", 0, 0.1038, 0.25], ["La", "8f", 0, 0.3657, 0.0603], ["Cu", "4c", 0, 0.8324, 0.25], ["S", "4a", 0, 0, 0], ["S", "4c", 0, 0.42, 0.25], ["S", "8f", 0, 0.2587, 0.6131]]}}, "values": {"formation_energy_eV_per_atom": -1.958, "energy_above_hull_meV_per_atom": 0, "cohesive_energy_eV_per_atom": 5.17, "band_gap_eV": 1.28, "gap_is_direct": false, "least_direct_gap_eV": 1.33, "density_g_per_cm3": 4.42, "volume_Å3_per_atom": 26.08, "magnetic_order": "none", "dimensions_of_bonding": 3, "is_polar": false, "nearest_neighbours_Å": {"Cu–S": 2.33, "La–S": 2.8, "Rb–S": 3.32}, "neighbours": {"Rb": "8 S (2 at 3.32, 4 at 3.41 and 2 at 3.83 Å) [1 more S at 4.54 Å]", "La": "6 S at 2.80 to 2.95 Å and 2 Cu at 3.41 Å [LaS₆ octahedron, angles 85 to 95°]", "Cu": "4 S (2 at 2.33 and 2 at 2.43 Å) and 4 La at 3.41 Å [CuS₄ tetrahedron, angles 108 to 117°]", "S1": "4 La at 2.95 Å and 2 Rb at 3.83 Å", "S2": "2 Cu at 2.43 Å (117° apart), 2 La at 2.80 Å and 2 Rb at 3.32 Å", "S3": "1 Cu at 2.33 Å, 3 La (2 at 2.85 and 1 at 2.90 Å) and 2 Rb at 3.41 Å"}, "shortest_distances_of_other_pairs_Å": {"Rb–Cu": 3.86}, "lowest_mixture_of_other_formulas": [{"formula": "LaCuS2", "space_group": "Pnma", "share_of_atoms": 0.5, "formation_energy_eV_per_atom": -1.718, "structure_is_from": "our own calculations"}, {"formula": "RbLaS2", "space_group": "R-3m", "share_of_atoms": 0.5, "formation_energy_eV_per_atom": -2.191, "structure_is_from": "the Materials Project"}], "energy_above_that_mixture_meV_per_atom": -3}, "notes_on_the_results": {"notes": ["Through its 6 S, La shares edges with 5 La and 2 Cu, and corners with 3 La (La–S–La 146 to 180°) and 1 Cu. Through its 4 S, Cu shares edges with 4 La, and corners with 2 La and 2 Cu (Cu–S–Cu 117°). That count leaves out Rb.", "The relaxed crystal is itself among the listed phases, one built by analogy with a form of RbNd₂CuS₄.", "No moments survive from a start with parallel spins.", "The band gap is indirect, from Γ to the zone-boundary point k = (0, 1, 0). The least direct gap lies at the zone-boundary point k = (0, 1, 0). Here k is in the reciprocal axes of the conventional cell."], "on_the_method": {"known_error": "On compounds with a large volume per atom in our tests, it missed measured formation enthalpies by 0.06 eV per atom and volumes by 1.7% on average. Its competing phases and elements may have used any of our builds. Put on one zero, their energies agreed within 0.13 meV per atom in nine of ten, but about one magnetic run in fifty ended in another state."}}, "run_times": {"relaxation_and_ground_state": ["The learned potential PET-MAD, first guess at the structure, which DFT may not use (16 atoms): 9 s on 4 vCPUs (AMD EPYC).", "r²SCAN+rVV10 single point (16 atoms, 24 k-points, spin-polarised): 19 s on 4 vCPUs (Intel Xeon).", "r²SCAN+rVV10 single point (16 atoms, 96 k-points): 8 s on 16 vCPUs (Intel Xeon).", "r²SCAN+rVV10 relaxation (16 atoms, 24 k-points, 5 steps): 12 s on 16 vCPUs (Intel Xeon).", "r²SCAN+rVV10 single point with band energies (16 atoms, 24 k-points, bands at 60 k-points): 19 s on 16 vCPUs (Intel Xeon).", "r²SCAN+rVV10 single point with band energies (16 atoms, 24 k-points, bands at 10 k-points): 25 s on 4 vCPUs (Intel Xeon).", "Together these used 14 vCPU-minutes."]}}